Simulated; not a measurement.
{"formula": "Cs2TeOF4", "space_group": "Cmcm", "property": "dielectric response", "method": {"name": "r²SCAN perturbation theory, at 0 K", "program": "dft", "known_error": "In our tests against measurements, in r²SCAN, electronic permittivities of main-group and closed-shell compounds were typically 4% too high (65 crystals), and static ones under 20 were 4% off (85, mostly measured at room temperature)."}, "notes": ["The indices and the reflectance, at normal incidence, hold well below the gap and above the vibrations, and the polarisability is by Clausius and Mossotti's relation. A single permittivity is a mean over directions, and the single index and the reflectance follow from the mean electronic permittivity. The principal indices are listed lowest first, and the birefringence is their spread.", "Tensors have x along a and y in the plane of a and b, and a Born tensor is that of the atom at its site's listed position, with a row for each direction of the field. An element's sites are numbered in the structure's order.", "The listed frequencies are harmonic, at Γ and transverse, with each degenerate set given once. Stability away from Γ wasn't calculated.", "The values leave out spin–orbit coupling.", "The remaining notes are on the crystal's structure and ground state.", "The gap of a halide in r²SCAN is typically 25 to 35% too narrow, by our tests."], "values": {"static_permittivity": 7.92, "electronic_permittivity": 2.44, "ionic_permittivity": 5.47, "refractive_index": 1.56, "principal_refractive_indices": [1.538, 1.568, 1.582], "birefringence": 0.044, "reflectance_below_the_gap": 0.048, "electronic_polarisability_Å3_per_formula_unit": 13.6, "static_permittivity_tensor": [[8.29, 0, 0], [0, 6.13, 0], [0, 0, 9.33]], "electronic_permittivity_tensor": [[2.5, 0, 0], [0, 2.37, 0], [0, 0, 2.46]], "born_charges_e": [{"site": "Cs1", "mean": 1.46, "tensor": [[1.44, 0, 0], [0, 1.47, 0], [0, 0, 1.47]]}, {"site": "Cs2", "mean": 1.3, "tensor": [[1.41, 0, 0], [0, 1.17, 0], [0, 0, 1.34]]}, {"site": "Te", "mean": 3.59, "tensor": [[4.39, 0, 0], [0, 2.25, 0], [0, 0, 4.12]]}, {"site": "O", "mean": -1.32, "tensor": [[-1.12, 0, 0], [0, -1.83, 0], [0, 0, -1.01]]}, {"site": "F", "mean": -1.26, "tensor": [[-1.53, 0.06, 0.8], [-0.11, -0.76, 0.08], [0.81, -0.06, -1.48]]}], "infrared_active_frequencies_cm-1": [36, 61, 66, 67, 79, 86, 87, 96, 101, 132, 194, 227, 308, 320, 343, 349, 452, 836], "permittivity_that_each_adds": [0.83, 0.2, 0.12, 0.48, 0.57, 1.07, 0.71, 0.02, 0.03, 0.0, 0.0, 0.18, 0.05, 0.11, 0.56, 0.51, 0.0, 0.03], "other_optical_frequencies_cm-1": [34, 38, 49, 51, 52, 52, 57, 62, 69, 78, 78, 84, 96, 106, 136, 171, 177, 187, 259, 315, 323, 340, 366, 379, 382, 437, 836], "highest_polar_longitudinal_frequency_cm-1": 853}, "structure": {"cell": {"a": 6.692, "b": 14.465, "c": 7.241}, "sites": [["Cs", "4c", 0, 0.0597, 0.25], ["Cs", "4c", 0, 0.741, 0.25], ["Te", "4c", 0, 0.3927, 0.25], ["O", "4c", 0, 0.2684, 0.25], ["F", "16h", 0.2242, 0.3901, 0.0507]], "relaxed_in": "r²SCAN", "starting_structure": "a measured one from the Crystallography Open Database"}, "ground_state": {"method": "r²SCAN", "program": "dft", "energy_above_hull_meV_per_atom": 0, "magnetic_order": "none"}, "notes_on_the_results": {"notes": ["Of the 5.47 that the ions add to the mean permittivity, 1.07 comes from the vibration at 86 cm⁻¹ (kinetic energy 50% Cs, 26% F and 21% Te), 0.83 from that at 36 cm⁻¹ (63% Cs, 23% F and 12% O) and 0.71 from that at 87 cm⁻¹ (52% Cs, 19% Te, 15% F and 14% O). The polar vibrations' mean frequency, weighted by what each adds and taken over inverse squares, is 68 cm⁻¹.", "The lowest optical vibration's kinetic energy is 77% Cs and 16% F, and the highest one's 88% O and 11% Te.", "The structure's symmetry forbids piezoelectricity."]}, "run_times": {"this_property": ["r²SCAN DFPT Γ-point phonons, permittivity and Born charges with their ground state (16 atoms, 36 k-points, further k-points of its own for the field's response): 36 s on 16 vCPUs (AMD EPYC)."]}}